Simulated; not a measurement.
{"formula": "SiC", "space_group": "P6_3mc", "property": "point defect", "of": {"defect": "P on Si's site", "site": ["Si", "2b", "1/3", "2/3", 0.8333]}, "method": {"name": "HSE06 supercell at one k-point, with the atoms relaxed from where r²SCAN left them after a search in PBEsol, and corrected for its size, with r²SCAN's changes of energy in a larger supercell of 228 atoms", "program": "VASP 6.6.1, with our DFT code for the band gap and the permittivities, and pydefect 0.10.1 for the correction", "known_error": "Twenty donors' levels were 0.13 eV from measured ones on average, but the eight deeper than 0.1 eV were 0.3 off and the worst 1.2; those tests had no larger supercell and no relaxation in the hybrid."}, "notes": ["A DX centre isn't ruled out, since the search has missed that deep state of charge −1 in other such donors. Only the nearest neighbours are listed, so longer bonds may be left out. An element's sites are numbered in the order in which the structure lists them.", "The remaining notes are on the crystal's structure and ground state.", "The gap in r²SCAN is typically 20 to 30% too narrow, by our tests."], "caution": "Some of these results are doubtful; see the notes after them.", "values": {"host_band_gap_eV": 2.92, "stable_charges": [1, 0], "further_charges_may_be_stable": true, "transition_levels": [{"charges": "+1/0", "above_valence_band_eV": 2.83, "below_conduction_band_eV": 0.08, "kind": "shallow donor"}]}, "measured": ["Measured on SiC (6H, P63mc): defect level below the conduction band 0.085 eV (for P, donor).", "Measured on SiC (6H, P63mc): defect level below the conduction band 80 meV (for P, donor, hexagonal site).", "Measured on SiC (6H, P63mc): defect level below the conduction band 130 meV, or 0.13 eV (for P, donor, cubic Si site).", "Measured on SiC (6H, P63mc): defect level below the conduction band 0.135 eV (for P, donor, deeper of two levels).", "Measured on SiC (6H, P63mc): defect level below the conduction band 80 meV (for P, donor, hexagonal Si site)."], "structure": {"cell": {"a": 3.078, "c": 15.106}, "sites": [["Si", "2a", 0, 0, 0], ["Si", "2b", "1/3", "2/3", 0.1668], ["Si", "2b", "1/3", "2/3", 0.8333], ["C", "2a", 0, 0, 0.3746], ["C", "2b", "1/3", "2/3", 0.0418], ["C", "2b", "1/3", "2/3", 0.7083]], "relaxed_in": "r²SCAN", "starting_structure": "a measured one from the Crystallography Open Database"}, "ground_state": {"method": "r²SCAN", "program": "our DFT code", "energy_above_hull_meV_per_atom": 0, "magnetic_order": "none"}, "notes_on_the_results": {"notes": ["Charges from +1 to −1 were calculated, in a supercell of 108 atoms whose images lie 9.2 Å apart. There, at one mean-value k-point, away from Γ, VASP relaxed 27 defect structures with PBEsol, and then, with r²SCAN, the best at each charge that the defect held. A relaxation stops, often at its first step in the second functional, once it is predicted to gain under 4 meV more in the first or 8 meV in the second, and that gain is counted. One that runs out of steps may have up to 50 meV left. The size correction (after Kumagai and Oba) uses a static permittivity of 9.8 to 10.2 by axis. Each of three sites of Si had its own search through the charges. The numbers here are for the site Si3, on which the defect costs least in r²SCAN, to within 0.05 eV, at a charge of +1.", "VASP then relaxed the perfect cell and two of the defect's structures in HSE06, on the same lattice. The perfect cell's atoms hardly moved. The valence-band top is the perfect cell's highest level, moved by r²SCAN's step from its k-point to the true top, and the gap of 2.9 eV is HSE06's by our DFT code.", "With r²SCAN, VASP also relaxed the states that are stable or nearly so in a larger supercell, of 228 atoms whose images lie 13.4 Å apart, and corrected them likewise. That changed their energies by −0.04 eV at +1 and −0.19 eV at 0. HSE06 wasn't run in that cell, and its energies at those charges are given the same changes.", "As the Fermi level rises through the gap, the defect's charge goes from +1 to 0. (+1/0) is shallow: no deeper state of its electron was found, and a hydrogen-like model with a calculated band mass of 0.58 free-electron masses binds it by roughly 0.081 eV. No negative state was found to be stable in the gap.", "Counting from the valence-band top, the study from r²SCAN's energies, in the same gap, has (+1/0) shallow, about 0.081 eV from the conduction-band bottom by a hydrogen-like model.", "At a charge of +1, it has 4 C at 1.82 Å, where Si had 4 C at 1.89 Å.", "The defect's own relaxation in HSE06 gained 0.00 eV at +1 and 0.01 eV at 0.", "The levels on the other sites are only for information, and are from r²SCAN's energies in the first supercell, counted from HSE06's valence-band top. On Si2 it costs 0.01 eV more in mid-gap, and has (+1/0) shallow, about 0.081 eV from the conduction-band bottom by a hydrogen-like model. On Si1 it costs 0.06 eV more in mid-gap, and has (+1/0) shallow, about 0.081 eV from the conduction-band bottom by a hydrogen-like model.", "A shallow level's depth isn't the hybrid's own, since the model takes its mass and permittivity from the study in r²SCAN. HSE06 often makes so wide a gap too narrow, by a few tenths of an eV or, in the widest, by over 2 eV, so levels may lie further from one edge or both than is given, and one just inside the true gap may be missed.", "The remaining notes are on the crystal's structure and ground state.", "One structure of this formula that might lie lower, SiC (a second form in space group R3m, with 98 atoms in its primitive cell), went uncalculated, so the energy above the hull may be too low."]}, "run_times": {"this_property": ["Our DFT code, r²SCAN single point (12 atoms, 128 k-points): 3 s on 4 vCPUs (AMD EPYC).", "Our DFT code, HSE06 single point (12 atoms, 128 k-points): 12 s on 16 vCPUs (AMD EPYC).", "Our DFT code, r²SCAN single point with band energies (12 atoms, 200 k-points, bands at 4 k-points): 6 s on 4 vCPUs (AMD EPYC).", "Our DFT code, r²SCAN DFPT Γ-point phonons, permittivity and Born charges with their ground state (12 atoms, 128 k-points, 128-point k-mesh for the density and further k-points of its own for the field's response): 23 s on 16 vCPUs (AMD EPYC).", "pydefect, finite-size charge corrections, 27 runs: 2 to 5 s each on 4 vCPUs, summing to 81 s.", "Its runs, timed or not, include those on the perfect crystal, and the semilocal search for the defect's structures."]}}